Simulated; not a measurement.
{"film": "amorphous In–Ga–Zn oxide (In:Ga:Zn = 2:1:2)", "defect": "a doubly ionised oxygen vacancy", "series": "Oxygen vacancies in whole cells of amorphous In–Ga–Zn oxides, from film to film", "method": "Plane-wave PAW DFT in our DFT code, at the one k-point (¼, ¼, ¼) and at the film's own fixed lattice. r²SCAN found the structures, with the middle of a smooth cutoff at 330 eV in the searches and then at 540 eV. HSE06, DD-PBE0 and HISS are single points at those structures, at 510 eV. DD-PBE0 has 1/ε∞ = 0.265 of exact exchange, by the film's calculated ε∞, and HISS is a double range-separated hybrid. An even number of electrons was relaxed without spin, and then tested for a lower magnetic state in r²SCAN, but not in the hybrids. \"HSE06, relaxed\" has each structure converged again in HSE06. The search alone was at the k-point (½, ½, ½). A site is named by the metals about its O in the perfect film. A vacancy's site is the O's place that is left over when all O are matched to those by the least movement. The vacancy was relaxed at every O, and again with each near O halfway into it. Further starts came from a learned potential, which relaxed nine hard shakes at every O, and annealed the 16 lowest sites for 16 ps at up to 900 K. The neutral vacancy was relaxed at every O and about the lowest ionised forms, with metals drawn together, but had no anneal of its own, which may raise the level. A neutral form counts only if it keeps its electrons, though one that gives them to the conduction band may lie lower. A minimum or a hop wasn't kept if its atoms that move over 0.5 Å (16 or more, for a neutral form) form a chain across the cell, and so join their own images. A glass can relax for good when it's disturbed. So at low or limiting minima the defect was undone and the film relaxed, and any gain of over 0.05 eV was added back there, and at each minimum that is nearer to that film than to the first. That test can miss a gain, so a low site may still owe some of its depth to one. It can also find a gain that a form hadn't taken, which puts that form too high. A vacancy's O was put back in its own place and in other holes, 24 of them for the lowest sites. A minimum's chain across the cell was counted from the first film. But once the search had ended, up to two refused minima of charge +2 were tested further, if they lay over 0.05 eV under the lowest and had no chain as counted from a film that had relaxed for good. Each was kept if it stayed that low after more tests for a gain, and also after allowing for its change against plain vacancies in a cell four times as large. A gain that those tests found was also added back at any kept minimum that is nearer to its film than to every earlier one. The table's energies are r²SCAN single points at 540 eV on the search's structures. An O's lowest minimum may also be one that the search for hops came upon, and the low sites were searched hardest. The cell's lowest were relaxed again at 540 eV. A linear fit of ours, of the hybrids' energies to interatomic distances, then picked any further minima of charge +2 that a hybrid might put under the lowest, and up to three of those were converged too. One was passed over if it lay in another relaxed film, or if its own or a neighbour's undoing showed a gain in r²SCAN, or by that fit one of over half its depth in a hybrid. No value is the fit's. A formation energy has the Fermi level at the same method's conduction edge, with the atoms at rest, counts O from ½O₂ and H from ½H₂, and has Kumagai and Oba's correction for a charge's images, as the mean over the cell's converged structures at that charge. The level is the Fermi level at which the lowest forms that were found at the two charges tie, wherever they lie in the cell. It's counted from that edge, so one in the gap is negative. Lengths, charges and harmonic wavenumbers are r²SCAN's. In, Ga and Zn count as bonded to O within 2.65, 2.35 and 2.5 Å, and to H within 2.45, 2.2 and 2.25. A bond to O is broken or made if it passes that by 0.15 Å on both sides.", "film's_making": "The film is modelled by 7 cubic, periodic and stoichiometric cells of 161 atoms, with no surface and no hydrogen of their own. A learned potential cooled each from a melt, at 10 K/ps from 1,900 to 700 K, at no pressure. 1 more of this film's cells was dropped for beginning to crystallise. r²SCAN relaxed the cells to zero pressure, though a cube keeps a shear stress of about 1 GPa, and aged them: it put a vacancy (neutral, and +2) or a proton at each O, or a hydride beside each metal atom, relaxed, undid that and relaxed again, and kept any form that was over 0.04 eV lower with no O–O or metal–metal bond. A wider search can still find lower ones. A sputtered or ALD film isn't made so, and its structure may differ.", "known_errors": "In six cells of different compositions, r²SCAN's search for the ionised vacancy went on with more starts at every O, about 65% more hops and a longer anneal at 1,000 K, which lowered the lowest site in two, by 0.05 and 0.15 eV (2 and 10% of the long-range barrier). None of those cells was of lowered density. A minimum that is nearer to several relaxed films than to the first takes the greatest of their gains, which may be too much. At the search's own sites every method takes r²SCAN's gain, which the lowest has in about a third of the cells. Some of a site's depth in a hybrid may be a gain of the film's that r²SCAN lacks. The remaining tests were of defects at single sites in such films. Forms in five compositions were relaxed again in cells eight times as large, in r²SCAN at the lower cutoff and with no new search. Some bare vacancies then gave their electrons to the band, and fell by 0.4 to 1.5 eV (30% of r²SCAN's gap or more), so the small cell can hold forms that a film wouldn't. They were all three neutral ones whose filled level lay within 0.3 eV of the conduction edge, three of 13 from there to 0.7, and seven of nine at +1 within 0.6, but none of 13 deeper forms. With electrons kept at the defect, 39 levels moved by 0.05 eV (root mean square; 4% of that gap), and 81 formation energies by 0.06, but 20 others, in which more than five atoms move over 0.5 Å, by 0.18 (15%). At the same structures, 16 r²SCAN levels differed in VASP by 0.04 eV, and 40 formation energies by 0.07 (root mean squares; 3 and 5% of the gap). From each method's conduction edge, 29 levels lay on average 0.57 eV higher in r²SCAN than in the RPA with G₀W₀'s edge, and 0.40 higher in HSE06 (19 and 14% of G₀W₀'s gap). DD-PBE0's and HISS's differed from the RPA's by 2 and 5% of it (root mean squares), though their gaps are 17% wider.", "lab_check": "We found no measured thermodynamic level or formation energy of this defect in an amorphous film, so those and their trends with composition are unchecked. In crystalline ZnO, each method makes the vacancy deep, with no stable +1 charge, as is observed. Its filled level's depth there was 32% (1.0 eV) less than its absorption peak's energy in HSE06, which misses our bar of 0.8 eV, and 9 to 11% less in DD-PBE0 and HISS. With no bar set, 53 neutral vacancies' filled levels in amorphous InGaZnO₄ were compared with the mean optical depths of states in two sorts of transistor, which were put down to vacancies only by comparison with DFT. On average HSE06's were 17 and 31% too shallow, DD-PBE0's 36 and 13% too deep, and HISS's within 15%. HSE06's gap of amorphous InGaZnO₄ is 21% under measured ones, and DD-PBE0's and HISS's are 8 to 9% over.", "cell": {"name": "cell 2", "atoms": "In28 Ga14 Zn28 O91", "side_Å": 12.71, "film's_density_g/cm³": 6.03, "defects_per_cm³": "5e+20"}, "table_in_r²SCAN": {"columns": "the O that was taken out and its metals; after a plain relaxation, the O whose place is vacant, the furthest move of an atom in Å and the energy; and the energy of the lowest minimum that was found with the first O's place vacant. Energies are in eV, over the table's lowest.", "rows": ["70 GaZn3 70 0.9 0.97 0.51", "71 InGaZn2 71 0.7 1.44 1.44", "72 In3Ga 72 0.8 1.80 1.72", "73 InGaZn2 73 1.2 1.20 1.08", "74 In2GaZn 74 0.6 1.33 1.33", "75 In3Ga 75 0.8 1.48 1.15", "76 InZn3 76 0.6 2.35 2.01", "77 In3Zn 77 0.9 1.21 1.08", "78 In3Zn 155 1.5 1.55 2.14", "79 InGaZn 79 1.0 3.06 3.06", "80 In2Zn 80 0.8 0.63 0.52", "81 GaZn2 154 1.9 1.55 none", "82 InGaZn2 82 1.2 0.16 0.00", "83 InGaZn 83 1.1 0.97 0.91", "84 In2Zn2 105 1.8 1.29 1.99", "85 GaZn2 85 1.4 1.34 1.34", "86 GaZn3 86 1.0 1.13 1.13", "87 InGaZn2 87 1.1 1.36 1.31", "88 In3Zn 88 0.6 2.12 1.62", "89 In3Zn 89 0.5 2.18 1.04", "90 InGaZn 90 0.4 2.64 2.44", "91 In2Zn2 91 1.5 1.60 1.36", "92 In3Zn 92 0.8 2.42 2.05", "93 In2GaZn 93 1.0 1.56 1.56", "94 InGaZn2 94 0.8 2.14 2.09", "95 In4 88 2.2 1.62 none", "96 InZn3 96 1.1 1.33 1.33", "97 InGaZn 97 1.1 1.46 1.44", "98 InGa2 98 1.0 1.57 1.09", "99 In4 99 0.9 2.94 2.50", "100 In2Ga 100 0.9 2.34 2.34", "101 InGaZn 134 1.6 1.27 1.19", "102 In2Zn2 102 1.1 2.22 2.22", "103 InGaZn 103 1.0 0.79 0.71", "104 Zn3 104 0.6 2.66 2.66", "105 In2GaZn 105 1.0 0.29 0.14", "106 Ga2Zn 106 1.1 1.86 1.49", "107 In3Zn 107 0.6 1.80 1.50", "108 In3Ga 105 2.6 0.40 1.08", "109 In2GaZn 109 1.1 1.94 1.33", "110 In3Ga 110 0.5 2.20 2.18", "111 In2Zn2 149 2.3 0.40 none", "112 In2Zn2 112 0.8 2.62 2.62", "113 In3Zn 113 1.0 1.90 0.96", "114 InGaZn 103 1.5 0.82 2.14", "115 In2GaZn 115 0.8 1.21 1.13", "116 In2GaZn 73 2.0 1.20 none", "117 In4Zn 117 0.6 1.65 1.53", "118 In3 118 1.1 0.85 0.70", "119 In2GaZn 119 0.8 2.67 2.48", "120 InZn2 120 1.0 2.40 1.97", "121 Zn4 121 0.6 1.69 1.44", "122 InZn3 122 0.8 1.05 1.03", "123 In2Ga 123 0.9 1.34 0.84", "124 GaZn2 124 0.8 2.39 2.39", "125 InZn3 125 0.7 1.10 0.68", "126 In2Ga 118 1.6 1.11 1.44", "127 InGaZn 127 0.9 1.71 1.44", "128 InGaZn2 128 0.7 2.06 1.86", "129 In2GaZn 129 0.7 1.74 1.74", "130 In2GaZn 130 0.7 2.68 2.68", "131 InGaZn2 131 0.9 2.71 2.71", "132 InGaZn 132 1.1 1.43 0.79", "133 In3 80 2.0 1.49 none", "134 In2Zn2 134 1.5 0.82 0.82", "135 In2Zn2 135 1.0 1.48 0.60", "136 In3 136 1.0 1.11 0.62", "137 In2GaZn 137 0.5 3.27 3.27", "138 GaZn2 138 0.5 3.02 3.02", "139 In4 139 0.6 2.28 2.28", "140 InGa2Zn 140 0.6 2.06 1.44", "141 InZn3 141 0.9 1.45 1.40", "142 In2GaZn 142 0.7 3.30 3.30", "143 In2Zn2 143 0.8 1.02 0.32", "144 InGa2Zn 128 1.5 2.58 none", "145 In2Zn2 145 0.7 2.20 2.14", "146 In3Zn 146 0.9 1.86 1.86", "147 Ga2Zn2 147 0.9 2.20 2.20", "148 In2Zn2 148 0.6 1.21 1.21", "149 In2GaZn 149 0.7 0.40 0.29", "150 In3Zn 150 0.4 2.39 2.39", "151 In2Ga 151 0.4 1.74 1.73", "152 InGa2Zn 152 1.1 1.89 1.89", "153 Ga2Zn 153 1.0 1.63 1.63", "154 In2GaZn 154 1.0 1.55 1.49", "155 In2Zn2 155 0.9 1.65 1.55", "156 InGa3 149 1.5 1.16 0.92", "157 InGaZn 157 1.0 1.71 1.49", "158 In2Ga 158 1.3 1.80 1.70", "159 InGaZn 159 0.8 1.13 1.02", "160 In2Zn2 160 0.6 2.12 2.12"], "after_a_plain_relaxation": {"mean_eV": 1.69, "standard_deviation_eV": 0.68, "mean_by_metals_eV": {"In3": "1.15 at 3 sites", "InZn3": "1.46 at 5 sites", "In3Ga": "1.47 at 4 sites", "InGaZn": "1.54 at 11 sites", "In2Zn2": "1.55 at 12 sites", "InGaZn2": "1.58 at 7 sites", "In2Ga": "1.67 at 5 sites", "In2GaZn": "1.78 at 13 sites", "In3Zn": "1.94 at 9 sites", "GaZn2": "2.08 at 4 sites", "InGa2Zn": "2.18 at 3 sites", "In4": "2.28 at 3 sites"}}}, "cell's_gap_eV": {"r²SCAN": 1.16, "HSE06": 2.25, "DD-PBE0": 3.09, "HISS": 3.15, "HSE06, relaxed": 2.33}, "lowest_at_charge_+2": [{"site": "O 82 (InGaZn2)", "its_metals_in_the_perfect_film_(and_how_many_O_each_has)": "Zn at 1.95 Å (4 O), In at 2.08 Å (5 O), Ga at 2.15 Å (5 O), Zn at 2.18 Å (5 O)", "film's_change": {"furthest_move": "O by 1.22 Å", "move_over_0.5_Å": "3 O and 2 In", "bonds_broken": "2 In–O", "bonds_made": "3 In–O and 1 Zn–O"}, "atoms_within_3.5_Å_xyz": "Zn -0.55 1.47 -0.74; O 0.64 0.09 -1.79; O -1.93 0.52 0.23; In -1.17 -1.12 1.51; Ga 1.27 1.19 1.61; Zn 1.81 -1.24 -0.96; O 2.29 -0.17 0.75; O -0.03 0.31 2.55; O 0.44 2.53 0.63; O 0.84 -2.87 -0.57; O -1.78 -1.56 -2.05; Zn -0.40 -0.57 -3.28; Zn 1.57 1.73 -2.42; O 0.04 -2.68 2.05; Zn -0.92 -3.10 -1.17; O -0.28 2.61 -2.30", "formation_energy_eV": {"r²SCAN": 1.61, "HSE06": 1.79, "DD-PBE0": 2.52, "HISS": 2.69, "HSE06, relaxed": 1.87}}, {"site": "O 82 (InGaZn2)", "its_metals_in_the_perfect_film_(and_how_many_O_each_has)": "Zn at 1.95 Å (4 O), In at 2.08 Å (5 O), Ga at 2.15 Å (5 O), Zn at 2.18 Å (5 O)", "film's_change": {"furthest_move": "O by 1.22 Å", "move_over_0.5_Å": "3 O and 2 In", "bonds_broken": "2 In–O and 1 Zn–O", "bonds_made": "3 In–O and 1 Zn–O"}, "atoms_within_3.5_Å_xyz": "Zn -0.55 1.47 -0.74; O 0.65 0.08 -1.80; O -1.92 0.52 0.22; In -1.17 -1.12 1.51; Ga 1.27 1.19 1.60; Zn 1.82 -1.24 -0.97; O 2.30 -0.17 0.74; O -0.02 0.31 2.55; O 0.43 2.53 0.63; O 0.86 -2.88 -0.58; O -1.76 -1.56 -2.05; O 0.07 -2.66 2.03; Zn -0.39 -0.57 -3.28; Zn 1.58 1.72 -2.42; Zn -0.92 -3.09 -1.16; O -0.27 2.61 -2.31", "formation_energy_eV": {"r²SCAN": 1.61, "HSE06": 1.81, "DD-PBE0": 2.54, "HISS": 2.72, "HSE06, relaxed": 1.87}, "notes": ["Converging it again in HSE06 moved an atom by 0.4 Å, to the same structure as another site, so the two count once in relaxed HSE06."]}], "lowest_at_charge_0,_from_211_starts": [{"site": "O 80 (In2Zn)", "trapped_electrons": {"of_the_highest_filled_level": "In with 3 O has 26% (and gains 0.70 e), In with 5 O has 12% (and gains 0.33 e)", "closest_of_those_metals": "In–In at 3.01 Å, against 3.53 in the perfect film"}, "film's_change": {"furthest_move": "O by 0.66 Å", "move_over_0.5_Å": "1 O, 1 Zn and 1 In", "bonds_broken": "1 In–O and 2 Ga–O", "bonds_made": "1 In–O"}, "atoms_within_3.5_Å_xyz": "In 0.01 0.79 -1.38; In 0.98 -1.77 -0.12; O -2.06 1.48 -0.84; O 1.53 2.13 0.56; O 2.31 -0.77 1.25; Zn -2.36 0.96 1.01; O -2.44 -0.97 1.03; O -0.33 -2.79 -1.49; Ga 2.85 0.99 1.08; O -0.55 -2.92 1.35; O -1.26 1.84 2.48; O 0.00 2.89 -1.73; O 0.11 -0.20 -3.44; Zn 0.27 2.91 1.85", "formation_energy_eV": {"r²SCAN": 2.35, "HSE06": 2.08, "DD-PBE0": 2.11, "HISS": 2.34, "HSE06, relaxed": 2.07}}, {"site": "O 80 (In2Zn)", "trapped_electrons": {"of_the_highest_filled_level": "In with 3 O has 26% (and gains 0.72 e), In with 5 O has 11% (and gains 0.31 e)", "closest_of_those_metals": "In–In at 3.01 Å, against 3.53 in the perfect film"}, "film's_change": {"furthest_move": "O by 0.81 Å", "move_over_0.5_Å": "2 O, 1 Zn and 2 In", "bonds_broken": "2 In–O, 2 Ga–O and 1 Zn–O", "bonds_made": "1 In–O and 1 Ga–O"}, "atoms_within_3.5_Å_xyz": "In 0.07 0.76 -1.35; In 0.99 -1.82 -0.07; O 1.52 2.10 0.57; Zn -2.34 1.03 0.94; O -1.94 1.69 -0.91; O 2.31 -0.79 1.29; O -2.42 -0.91 1.04; O -0.33 -2.82 -1.45; Ga 2.85 0.97 1.13; O -0.57 -2.92 1.38; O -1.26 1.87 2.46; O 0.10 -0.24 -3.38; Zn 0.24 2.94 1.80; O 0.61 2.68 -2.12", "formation_energy_eV": {"r²SCAN": 2.42, "HSE06": 2.16, "DD-PBE0": 2.2, "HISS": 2.49, "HSE06, relaxed": 2.16}}], "level_(+2/0)_from_the_conduction_edge_eV": {"r²SCAN": 0.37, "HSE06": 0.14, "DD-PBE0": -0.21, "HISS": -0.18, "HSE06, relaxed": 0.1}, "methods_agree_on_its_sign": false, "notes": ["The defect was undone at 37 minima of charge +2, and the film gained under 0.05 eV at each."], "run_times": ["rough r²SCAN relaxations of a search, in our DFT code, 112 runs (160 atoms): 236 to 3,265 s each on 4 vCPUs (AMD EPYC, Intel Xeon).", "relaxations with a learned potential, and not DFT, 2 runs (160 atoms): 81 to 84 s each on one shared H100.", "anneals by molecular dynamics, and relaxations with a learned potential, and not DFT, 2 runs (160 atoms): 207 to 263 s each on one shared H100.", "r²SCAN single points at the search's sites, with the search for lower states, in our DFT code (160 atoms): 96 s on one H100.", "r²SCAN single points at the search's sites, with the search for lower states, in our DFT code, 5 runs (160 atoms): 2,661 to 3,064 s each on 8 vCPUs (AMD EPYC).", "r²SCAN relaxation and single point, in our DFT code, 9 runs (160 atoms): 169 to 390 s each on 8 vCPUs (AMD EPYC, Intel Xeon).", "single points in HSE06, DD-PBE0, HISS, with the search for lower states, in our DFT code, 8 runs (160 atoms): 38 to 66 s each on one H100.", "HSE06 relaxation and single point, in our DFT code, 3 runs (160 atoms): 21 to 26 s each on one H100.", "r²SCAN relaxation and single point, in our DFT code (161 atoms): 11 s on one H200.", "single points in HSE06, DD-PBE0, HISS, with the search for lower states, in our DFT code (161 atoms): 35 s on one H200.", "HSE06 relaxation and single point, in our DFT code (161 atoms): 22 s on one H200.", "rough r²SCAN relaxations of a search, in our DFT code (161 atoms): 52 s on 8 vCPUs (AMD EPYC).", "single points in r²SCAN, HSE06, DD-PBE0, HISS, with the search for lower states, in our DFT code (161 atoms): 107 s on one H200.", "single points in HSE06, with the search for lower states, in our DFT code (161 atoms): 33 s on one H200.", "single points in HSE06, DD-PBE0, HISS, with the search for lower states, in our DFT code, 12 runs (160 atoms): 589 to 1,687 s each on 16 vCPUs (AMD EPYC, Intel Xeon).", "HSE06 relaxation and single point, in our DFT code, 6 runs (160 atoms): 427 to 579 s each on 16 vCPUs (AMD EPYC, Intel Xeon).", "the whole cell's rough r²SCAN force constants, by finite differences, in our DFT code, 9 runs (160 atoms): 6,195 to 14,225 s each on 4 vCPUs (AMD EPYC, Intel Xeon).", "the whole cell's rough r²SCAN force constants, by finite differences, in our DFT code, 7 runs (160 atoms): 122 to 186 s each on one H100.", "r²SCAN saddle search and single point, in our DFT code, 11 runs (160 atoms): 185 to 718 s each on 8 vCPUs (AMD EPYC, Intel Xeon).", "HSE06 saddle search and single point, in our DFT code, 6 runs (160 atoms): 939 to 2,380 s each on 16 vCPUs (AMD EPYC, Intel Xeon).", "HSE06 saddle search and single point, in our DFT code, 5 runs (160 atoms): 32 to 37 s each on one H100.", "the molecule O₂ in each method, in our DFT code (2 atoms): 48 s on one H200."]}